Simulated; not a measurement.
{"formula": "BaNiSc2S4", "space_group": "Cmcm", "property": "effective masses", "method": {"name": "r²SCAN without spin–orbit coupling or phonons, as the bare bands' conductivity masses, averaged over each edge's carriers at 300 K", "program": "The DFT code and BoltzTraP2 26.3.1", "known_error": "We have no test on the edges of a gap that may lie between d levels, whose masses depend strongly on the functional."}, "notes": ["A carrier's mass is the harmonic mean over directions.", "The distance to the next band is the least at one k-point, among the states within 0.1 eV of the edge.", "Coordinates of k are in the reciprocal axes of the conventional cell."], "caution": "Some of these results are doubtful; see the notes after them.", "values": {"electron_mass_mₑ": 1.1, "electron_masses_by_direction_mₑ": {"along a": 0.59, "along b": 1.8, "along c": 1.9}, "electron_density_of_states_mass_mₑ": 2.1, "effective_density_of_conduction_states_at_300_K_per_cm3": 7.8e+19, "conduction_bottom_at": "near k = (0, 1, 0.28)", "distance_to_the_next_conduction_band_eV": 0.0, "hole_mass_mₑ": 0.99, "hole_masses_by_direction_mₑ": {"along a": 0.55, "along c": 1.1, "along b": 3.6}, "hole_density_of_states_mass_mₑ": 1.1, "effective_density_of_valence_states_at_300_K_per_cm3": 2.8e+19, "valence_top_at": "Γ", "distance_to_the_next_valence_band_eV": 0.09}, "structure": {"cell": {"a": 3.816, "b": 12.977, "c": 12.98}, "sites": [["Ba", "4c", 0, 0.1059, 0.25], ["Ni", "4c", 0, 0.8375, 0.25], ["Sc", "8f", 0, 0.3639, 0.0664], ["S", "4a", 0, 0, 0], ["S", "4c", 0, 0.4277, 0.25], ["S", "8f", 0, 0.2629, 0.6093]], "relaxed_in": "r²SCAN", "starting_structure": "a calculated one from the Alexandria database"}, "ground_state": {"method": "r²SCAN", "program": "dft", "energy_above_hull_meV_per_atom": 65, "magnetic_order": "none"}, "notes_on_the_results": {"notes": ["HSE06 puts the conduction bottom near k = (0, 0.62, 0), so the electrons' masses may differ from these.", "The gap of these bands, 0.14 eV, is well under HSE06's with spin–orbit coupling, 0.66, but HSE06 can overstate the gaps of such compounds, so either may be the nearer.", "The remaining notes are on the crystal's structure and ground state.", "In r²SCAN, a gap as narrow as this crystal's is often half the real one, or less."]}, "run_times": {"this_property": ["r²SCAN single point with band energies, 6 runs (16 atoms, 80 k-points): from 10 s (bands at 50 k-points) to 21 s (bands at 320 k-points) on 16 vCPUs (AMD EPYC), summing to 93 s.", "BoltzTraP2, band interpolation and Boltzmann transport (16 atoms, 6 bands, 453 irreducible k-points): 16 s on 4 vCPUs (AMD EPYC).", "Together these used 26 vCPU-minutes."]}}